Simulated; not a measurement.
{"property": "XPS core-level shifts at a defect", "host": "Hf₀.₅Zr₀.₅O₂ in hafnia's polar orthorhombic form, with Hf and Zr in alternate (001) planes", "formula": "HfZrO4", "space_group": "Pc", "defect": "La on a site of Zr next to Sr on a site of Hf", "symbol": "La_Zr–Sr_Hf(-1)", "charge": -1, "series": ["Core-level shifts of Sr in Hf₀.₅Zr₀.₅O₂ in hafnia's polar orthorhombic form, with Hf and Zr in alternate (001) planes", "Core-level shifts of the host's atoms around a guest on a site of Zr next to Sr on a site of Hf in Hf₀.₅Zr₀.₅O₂ in hafnia's polar orthorhombic form, with Hf and Zr in alternate (001) planes"], "method": "Every value is calculated by DFT, and not measured, in the plane-wave PAW program VASP 6.6.1. The cell has 144 sites, on a lattice from r²SCAN in our DFT code, with one mean-value k-point, a cutoff of 410 eV and the PAW files Hf_sv_GW, La, O, Sr_sv and Zr_sv. The start is the lowest state of this charge in an earlier search of many sites, shapes and spins, in r²SCAN and HSE06. Its relaxation is in the meta-GGA r²SCAN, as a closed shell. That state's bonds, charges and core levels are used to choose at most three atoms, within 5.5 Å of the defect. On that structure, r²SCAN, the screened hybrid HSE06 and the GGA PBEsol give each one's binding energy as the difference of two total energies (ΔSCF), without and with a whole core hole. Its electron leaves the cell, the valence electrons relax, and the atoms and the other core electrons are held. The hole has no spin, and there is no spin–orbit coupling. Such an energy holds a constant of the PAW file, so only its shift is given, from a reference in the same supercell. Our own code aligns each cell with the perfect one by its far atoms' core levels, and takes out the potential of a charged defect's images, as Kumagai and Oba's point charges (Phys. Rev. B 89, 195205) in the crystal's calculated static permittivity. Bader charges are from critic2, with the smooth valence density summed in the whole density's basins, so they can differ from all-electron ones. The warm-ups start from neutral atoms' density, which in a charged cell draws a harmless warning from VASP's mixer (BRMIX).", "definitions": "A positive shift is to a higher binding energy. It's that between two peaks of one sample, with one Fermi level, in the limit of few defects. A defect that moves the Fermi level also moves all the peaks together, which isn't counted. A charged defect's own potential is counted, with no screening by free carriers or by a nearby defect of the other sign. The initial-state part is from the Kohn–Sham core level in the ground state, and the screening part is the rest, which is negative where the electrons screen the hole better than at the reference. The final state is the one that an SCF with a closed shell reached, and there are no satellites, widths or intensities. Few atoms lie beside a dilute defect, so a shift doesn't show that its peak could be seen. A small v is a vacancy.", "lab_check": "This method missed its lab check, whose mark was a mean miss of 25%. On 36 shifts of a host's atom with one or two known bonds changed, r²SCAN's mean miss was 0.63 eV, or 56% of the measured shifts' mean size (59% in HSE06 and 52% in PBEsol). Of the 34 that were measured at 0.3 eV or more, it gave 33 the right sign and 1 almost no shift, but it gave the smaller shift of Si–H in silicon the wrong sign. All are lines of O, C, Si, Ge or As, so no metal's line was checked, and none was measured at a lone defect in a bulk crystal. They are of the same bond at a surface, at an interface or in a film, where its strain, screening and charge differ. Our shift was too large in 13 of the 14 where our defect was charged (mostly O–H), and too small in 15 of the 22 where it was neutral. On 6 shifts between two forms of a guest, mostly in heavily doped or implanted samples, r²SCAN's mean miss was 2.55 eV (89%), with every sign right. Most of that miss is from two shifts in SiO₂ between forms of opposite charge, which it made about 2.5 times too large.", "known_error": "In our tests in r²SCAN, a cell about twice as large moved 35 shifts at 16 charged defects by a mean 0.02 eV (1.5% of their mean size) and at most 0.08, and 12 shifts at 6 neutral ones by a mean 0.04 eV (6%) and at most 0.15, at a deep defect in silicon. A cutoff of 600 eV with harder PAW files for the light elements moved 20 shifts by a mean 0.01 eV (0.7%). Like atoms' core levels in the perfect cells differ by up to 0.04 eV, and mostly by under 0.01, so a shift of under 0.1 eV means little. Searching 61 defects again, with three times the random moves, found a lower state at 7 of their 183 stable charges (4%).", "notes": ["La's own line isn't given, as charge that falls into its 4f shell splits that line."], "lines": [{"line": "Sr 3d", "atom": "Sr1", "which": "the defect's own Sr", "neighbours_in_r²SCAN": "7 O at 2.31 to 2.50 Å", "Bader_charge_in_r²SCAN_e": 1.58, "against": "the line of Sr_Hf(-2) in the same crystal", "shift_eV": {"r²SCAN": 0.65, "HSE06": 0.68, "PBEsol": 0.6}, "agreement_between_methods": "The three methods agree on the sign. They span 0.08 eV, or 12% of their mean size.", "parts_in_r²SCAN_eV": {"initial_state": 0.66, "screening": -0.01}, "alignment_and_images_included_in_r²SCAN_eV": 0.22, "reference_sites_in_r²SCAN": [{"neighbours": "8 O at 2.26 to 3.09 Å", "Bader_charge_e": 1.58}]}, {"line": "O 1s", "atom": "O8", "which": "the O whose bonds the defect changes most, or one of several such, which is on or near a site of its own, 2.4 Å from the nearest part of the defect", "neighbours_in_r²SCAN": "1 O at 1.49 Å, 1 Hf at 2.10 Å, 1 Sr at 2.40 Å, 1 La at 2.53 Å and 1 Zr at 2.56 Å", "Bader_charge_in_r²SCAN_e": -0.76, "against": "the line of O on the same kind of site in the perfect crystal", "note": "With the hole the lowest empty level lies only 0.12 eV in PBEsol above the highest filled one, at this k-point, and the far atoms feel only part of the charge that they do of a hole in the perfect crystal (70% in PBEsol). So some charge may have fallen towards that hole, or another final state may lie close by, and this shift is less sure.", "shift_eV": {"r²SCAN": 2.58, "HSE06": 2.78, "PBEsol": 2.42}, "shift_from_the_mean_line_of_all_its_sites_eV": {"r²SCAN": 2.36, "HSE06": 2.54, "PBEsol": 2.19}, "agreement_between_methods": "The three methods agree on the sign. They span 0.36 eV, or 14% of their mean size.", "parts_in_r²SCAN_eV": {"initial_state": 2.47, "screening": 0.11}, "alignment_and_images_included_in_r²SCAN_eV": -0.11, "reference_sites_in_r²SCAN": [{"share": 0.25, "neighbours": "2 Hf at 2.12 to 2.24 Å and 2 Zr at 2.15 to 2.26 Å", "Bader_charge_e": -1.34, "shift_from_the_mean_eV": 0.21}, {"share": 0.25, "neighbours": "2 Hf at 2.13 to 2.25 Å and 2 Zr at 2.13 to 2.26 Å", "Bader_charge_e": -1.34, "shift_from_the_mean_eV": 0.23}, {"is_this_atom's": true, "share": 0.25, "neighbours": "2 Hf at 2.04 to 2.13 Å and 1 Zr at 2.17 Å", "Bader_charge_e": -1.32, "shift_from_the_mean_eV": -0.22}, {"share": 0.25, "neighbours": "2 Zr at 2.04 to 2.16 Å and 1 Hf at 2.13 Å", "Bader_charge_e": -1.32, "shift_from_the_mean_eV": -0.22}]}, {"line": "Zr 3d", "atom": "Zr18", "which": "the Zr whose bonds the defect changes most, or one of several such, which is on or near a site of its own, 3.8 Å from the nearest part of the defect", "neighbours_in_r²SCAN": "8 O at 1.99 to 2.56 Å", "Bader_charge_in_r²SCAN_e": 2.64, "against": "the line of Zr in the perfect crystal", "shift_eV": {"r²SCAN": -0.34, "HSE06": -0.34, "PBEsol": -0.33}, "agreement_between_methods": "The three methods agree on the sign. They span 0.01 eV, or 3% of their mean size.", "parts_in_r²SCAN_eV": {"initial_state": -0.35, "screening": 0.01}, "alignment_and_images_included_in_r²SCAN_eV": -0.1, "reference_sites_in_r²SCAN": [{"neighbours": "7 O at 2.04 to 2.26 Å", "Bader_charge_e": 2.67}]}], "structure_in_r²SCAN": {"shape": "One Sr lies on a 7-fold site of Hf, with 7 O at 2.31 to 2.50 Å. One La lies on a 7-fold site of Zr, with 8 O at 2.21 to 2.87 Å. Those two atoms are 3.63 Å apart. Of the host's other atoms, these have drawn together: Zr–O from 3.23 to 2.56 Å and O–O from 2.72 to 1.49 Å.", "largest_force_eV_per_Å": 0.02, "triplet_above_the_closed_shell_at_this_structure_and_k_point_eV": 3.12, "nearest_and_most_shifted_atoms": {"columns": "atom, x, y and z (Å from the defect's middle), Bader charge (e), and initial-state shift (eV; O 1s, Sr 3d and Zr 3d) from its own site in the perfect crystal, or for one of the defect's own atoms from its reference", "rows": ["Sr1 0.094 -1.286 1.275 +1.58 +0.66", "La2 -0.094 1.286 -1.274 +2.14 –", "O3 0.702 -0.601 -2.090 -1.30 -0.51", "O4 -1.392 -2.425 2.629 -1.33 -0.51", "O5 1.304 2.502 0.118 -1.33 -0.39", "O6 1.885 -0.087 0.285 -1.34 -0.40", "O7 -1.334 2.830 -2.611 -1.34 -0.38", "O8 -1.634 0.080 0.328 -0.76 +2.47", "O9 1.517 2.460 -2.620 -1.33 -0.16", "O10 -2.031 0.234 -2.239 -1.29 -0.57", "O11 0.729 -0.306 3.381 -1.31 -0.49", "O12 1.356 -2.845 -0.085 -1.35 -0.61", "O13 1.452 -2.789 2.620 -1.33 -0.46", "O14 -1.414 2.824 0.114 -1.34 -0.06", "O15 -1.565 -2.518 -0.126 -1.32 -0.44", "O16 -1.917 0.394 3.030 -1.35 +0.01", "O17 -3.092 -0.195 0.438 -0.74 +2.76", "Zr18 -2.781 -1.413 -1.410 +2.64 -0.35", "O19 1.394 -2.830 -2.612 -1.33 -0.47"]}, "references": {"Sr_Hf(-2)": "One Sr lies on a 7-fold site of Hf, with 8 O at 2.26 to 3.09 Å."}, "primitive_cell_Å": ["0.0000 5.0511 0.0000", "-0.0077 0.0000 5.0781", "5.2654 0.0000 -0.0080"], "supercell_matrix": [[-2, 1, -1], [1, -2, -1], [-1, -2, 1]], "nearest_image_Å": 12.5}, "run_times": ["r²SCAN relaxation in VASP, with core levels and a triplet's single point, 2 runs (144 atoms): 1,385 to 1,980 s each on 16 vCPUs (AMD EPYC).", "r²SCAN relaxation of the perfect cell in VASP, with core levels (144 atoms): 748 s on 16 vCPUs (AMD EPYC).", "r²SCAN single point in VASP, and its Bader charges in critic2, 3 runs (144 atoms): 196 to 317 s each on 16 vCPUs (AMD EPYC).", "r²SCAN single points without a core hole and with each, in VASP, from a semilocal warm-up, 4 runs (144 atoms): 310 to 1,189 s each on 16 vCPUs (AMD EPYC, Intel Xeon).", "HSE06 single point without a core hole, in VASP, from a semilocal warm-up, 3 runs (144 atoms): 1,276 to 2,038 s each on 16 vCPUs (AMD EPYC).", "HSE06 single point with a core hole, in VASP, from a semilocal warm-up, 9 runs (144 atoms): 953 to 2,328 s each on 16 vCPUs (AMD EPYC, Intel Xeon).", "PBEsol single points without a core hole and with each, in VASP, from a semilocal warm-up, 4 runs (144 atoms): 391 to 609 s each on 16 vCPUs (AMD EPYC).", "PBEsol single point without a core hole, in VASP, from a semilocal warm-up (144 atoms): 122 s on 16 vCPUs (AMD EPYC)."]}